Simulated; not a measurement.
{"formula": "MnIn2F6", "space_group": "P-1", "property": "electronic permittivity and Born charges", "method": {"name": "HSE06 perturbation theory, with the ions held, on the structure from r²SCAN+U (U = 1.7 eV on Mn), in its magnetic order", "program": "dft", "known_error": "In our tests of HSE06 on 15 magnetic insulators, beside four in which it gave no value or didn't finish, the electronic permittivity was typically 6% from the measured one, and no crystal's mean error was much over 10%, except in two compounds of Eu, whose values were 20 and 51% too high."}, "notes": ["The indices and the reflectance, at normal incidence, hold well below the gap and above the vibrations, and the polarisability is by Clausius and Mossotti's relation. A single permittivity is a mean over directions, and the single index and the reflectance follow from the mean electronic permittivity. The principal indices are listed lowest first, and the birefringence is their spread.", "Tensors have x along a and y in the plane of a and b, and a Born tensor is that of the atom at its site's listed position, with a row for each direction of the field. An element's sites are numbered in the structure's order.", "The structure's stability wasn't tested in HSE06.", "The remaining notes are on the crystal's structure and ground state.", "In our tests on five chlorides and bromides, the gap in r²SCAN with a U was up to 1.5 eV too narrow. We have tested no fluoride, whose gap may be several eV too narrow.", "r²SCAN+U can choose the wrong magnetic order, or give one to a crystal that really has none."], "structure": {"cell": {"a": 4.847, "b": 4.965, "c": 5.698, "alpha": 111.42, "beta": 101.65, "gamma": 89.95}, "sites": [["Mn", "1a", 0, 0, 0], ["In", "2i", 0.4217, 0.3777, 0.6549], ["F", "2i", 0.0629, 0.5995, 0.7636], ["F", "2i", 0.241, 0.9535, 0.3482], ["F", "2i", 0.3626, 0.24, 0.952]], "relaxed_in": "r²SCAN+U (U = 1.7 eV on Mn)", "starting_structure": "a calculated one from the Alexandria database"}, "values": {"electronic_permittivity": 3.01, "refractive_index": 1.73, "principal_refractive_indices": [1.647, 1.703, 1.846], "birefringence": 0.199, "reflectance_below_the_gap": 0.072, "electronic_polarisability_Å3_per_formula_unit": 11.9, "electronic_permittivity_tensor": [[2.79, 0.1, -0.17], [0.1, 3.14, -0.23], [-0.17, -0.23, 3.09]], "born_charges_e": [{"site": "Mn", "mean": 2.49, "tensor": [[2.39, -0.19, 0.07], [0.16, 2.43, 0.11], [0.07, 0.23, 2.65]]}, {"site": "In", "mean": 2.84, "tensor": [[2.69, -0.1, -0.15], [-0.22, 2.93, 0.08], [-0.22, -0.06, 2.9]]}, {"site": "F1", "mean": -1.3, "tensor": [[-1.81, 0.5, 0.28], [0.17, -0.96, -0.19], [0.34, -0.32, -1.14]]}, {"site": "F2", "mean": -1.41, "tensor": [[-1.02, 0.07, -0.36], [0.31, -2.03, -0.33], [-0.3, 0.12, -1.2]]}, {"site": "F3", "mean": -1.37, "tensor": [[-1.06, -0.37, 0.21], [-0.35, -1.16, 0.39], [0.15, 0.15, -1.89]]}]}, "ground_state": {"method": "r²SCAN+U", "program": "dft", "energy_above_hull_meV_per_atom": 4, "magnetic_order": "antiferromagnetic"}, "run_times": {"this_property": ["HSE06 single point (18 atoms, 18 k-points, spin-polarised): 19 s on 16 vCPUs (AMD EPYC).", "HSE06 DFPT permittivity and Born charges with their ground state (18 atoms, 18 k-points, further k-points of its own for the field's response, spin-polarised): 4.0 min on 32 vCPUs (AMD EPYC).", "Together these used 2.2 vCPU-hours."]}}